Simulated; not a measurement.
{"formula": "SnV2O7", "space_group": "Pa-3", "property": "relaxed structure and formation energy", "method": {"name": "r²SCAN", "program": "dft", "known_error": "On oxides and halides in our tests, it missed measured formation enthalpies by 0.07 eV per atom and volumes by 1% on average. Its competing phases and elements may have used any of our builds. Put on one zero, their energies agreed within 0.13 meV per atom in nine of ten, but about one magnetic run in fifty ended in another state."}, "notes": ["A learned potential took the relaxation's first steps, and DFT finished it. No distortion of lower symmetry was looked for, except any that an order of spins or orbitals brings, so the crystal may be unstable against one.", "The values with spin–orbit coupling rest on a further run, with no atom moved. All the others leave it out.", "The hull is built from a list of measured and predicted phases of these elements, in the same method. Most of those were relaxed by a learned potential and then loosely by DFT, which in a few left the potential's cell as it was.", "In our tests the cohesive energies of 22 transition metals missed by 0.4 eV per atom on average, and a compound carries its elements' errors in proportion.", "A label such as O1 counts that element's sites, in the structure's order.", "The formation energy is relative to grey Sn, bcc V and O₂ molecules.", "Our list of phases has no other structure of this formula, so none was compared.", "The relaxed crystal is itself among the listed phases, one from the Materials Project.", "In our tests on thirteen oxides of pentavalent V, the gap in r²SCAN was from 13% narrower than the measured one to 30% wider, and more often wider."], "values": {"formation_energy_eV_per_atom": -2.296, "energy_above_hull_meV_per_atom": 0, "cohesive_energy_eV_per_atom": 5.54, "band_gap_eV": 3.17, "gap_is_direct": true, "least_direct_gap_eV": 3.17, "density_g_per_cm3": 3.27, "volume_Å3_per_atom": 16.87, "magnetic_order": "none", "formation_energy_with_spin_orbit_eV_per_atom": -2.293, "band_gap_with_spin_orbit_eV": 3.16, "least_direct_gap_with_spin_orbit_eV": 3.16, "dimensions_of_bonding": 3, "is_polar": false, "nearest_neighbours_Å": {"V–O": 1.68, "Sn–O": 2.03}, "neighbours": {"Sn": "6 O at 2.03 Å [SnO₆ octahedron]", "V": "4 O (3 at 1.68 and 1 at 1.76 Å) [VO₄ tetrahedron]", "O1": "2 V at 1.76 Å (180° apart)", "O2": "1 V at 1.68 Å and 1 Sn at 2.03 Å (V–O–Sn 161°)"}, "shortest_distances_of_other_pairs_Å": {"V–V": 3.53, "Sn–V": 3.66}, "lowest_mixture_of_other_formulas": [{"formula": "V2O5", "space_group": "P4/n", "share_of_atoms": 0.7, "formation_energy_eV_per_atom": -2.478, "structure_is_from": "our own calculations"}, {"formula": "SnO2", "space_group": "P4_2/mnm", "share_of_atoms": 0.3, "formation_energy_eV_per_atom": -1.869, "structure_is_from": "the Materials Project"}], "energy_above_that_mixture_meV_per_atom": 0}, "structure": {"cell": {"a": 8.77}, "sites": [["Sn", "4a", 0, 0, 0], ["V", "8c", 0.3839, 0.3839, 0.3839], ["O", "4b", 0.5, 0.5, 0.5], ["O", "24d", 0.0616, 0.7011, 0.4033]], "relaxed_in": "r²SCAN", "before_relaxation": {"source": "a calculated one from the Materials Project", "space_group": "Pa-3", "cell": {"a": 8.793}, "sites": [["Sn", "4a", 0, 0, 0], ["V", "8c", 0.3839, 0.3839, 0.3839], ["O", "4b", 0.5, 0.5, 0.5], ["O", "24d", 0.0613, 0.7005, 0.403]]}}, "notes_on_the_results": {"notes": ["Through its 6 O, Sn shares corners with 6 V. Through its 4 O, V shares corners with 3 Sn and 1 V (V–O–V 180°).", "The V₂O₅ in the mixture lies 12 meV per atom below a measured form, which is in space group Pmmn (COD 2020756).", "No moments survive from a start with parallel spins.", "The band gap is direct, at Γ."]}, "run_times": {"relaxation_and_ground_state": ["The learned potential PET-OMat, first guess at the structure, which DFT may not use (40 atoms): 11 s on 4 vCPUs (Intel Xeon).", "r²SCAN single point, 3 runs (40 atoms): from 11 s (3×3×3 k-mesh) to 37 s (3×3×3 k-mesh, spin-polarised) on 4 vCPUs, summing to 72 s.", "r²SCAN relaxation (40 atoms, 3×3×3 k-mesh, 6 steps): 19 s on 16 vCPUs (Intel Xeon).", "r²SCAN single point with band energies, 2 runs (40 atoms, 3×3×3 k-mesh): 18 s (bands at 3 k-points) and 34 s (bands at 31 k-points) on 4 vCPUs.", "r²SCAN+SOC single point with band energies (40 atoms, 3×3×3 k-mesh, bands at 8 k-points): 92 s on 4 vCPUs (Intel Xeon).", "Together these used 20 vCPU-minutes."]}}